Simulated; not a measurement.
{"formula": "Tl2WBr6", "space_group": "I4/m", "property": "effective masses", "method": {"name": "r²SCAN+U+rVV10 without spin–orbit coupling or phonons, as the bare bands' conductivity masses, averaged over each edge's carriers at 300 K", "program": "The DFT code and BoltzTraP2 26.3.1"}, "notes": ["A carrier's mass is the harmonic mean over directions.", "The distance to the next band is the least at one k-point, among the states within 0.1 eV of the edge.", "The masses are averaged over magnetic domains.", "Spin–orbit coupling on its heavy atoms can change the masses markedly.", "The moments are held in their order, which a real crystal may have lost at 300 K. Another order, even of nearly the same energy, can halve or double a heavy mass.", "These masses can depend strongly on the U, and with the same U two codes differed by a quarter in one of our tests. Real carriers in such a crystal may hop as small polarons, which are left out.", "The remaining notes are on the crystal's structure and ground state.", "The magnetic orders were compared without spin–orbit coupling, which is strong on W, and can change which is lowest.", "r²SCAN+U+rVV10 can choose the wrong magnetic order, or give one to a crystal that really has none."], "caution": "Some of these results are doubtful; see the notes after them.", "values": {"electron_mass_mₑ": 3.6, "electron_masses_by_direction_mₑ": {"in the ab plane": 2.8, "along c": 8.3}, "electron_density_of_states_mass_mₑ": 3.0, "effective_density_of_conduction_states_at_300_K_per_cm3": 1.3e+20, "distance_to_the_next_conduction_band_of_its_spin_eV": 1.08, "hole_mass_mₑ": 2.0, "hole_masses_by_direction_mₑ": {"in the ab plane": 2.4, "along c": 1.4}, "hole_density_of_states_mass_mₑ": 3.1, "effective_density_of_valence_states_at_300_K_per_cm3": 1.4e+20, "distance_to_the_next_valence_band_of_its_spin_eV": 0.08}, "structure": {"cell": {"a": 7.025, "c": 11.092}, "sites": [["Tl", "4d", 0, 0.5, 0.25], ["W", "2a", 0, 0, 0], ["Br", "4e", 0, 0, 0.2341], ["Br", "8h", 0.1999, 0.2994, 0]], "relaxed_in": "r²SCAN+U+rVV10 (U = 3 eV on W)", "starting_structure": "a calculated one, made by putting other elements into a structure from the Materials Project or the Crystallography Open Database and relaxing it with the learned potential PET-OMat"}, "ground_state": {"method": "r²SCAN+U+rVV10", "program": "dft", "energy_above_hull_meV_per_atom": 0, "magnetic_order": "antiferromagnetic"}, "notes_on_the_results": {"notes": ["The magnetic cell is twice as large as the crystal's primitive cell. That folds the bands, so the next band can be the same one, brought from another wavevector.", "The remaining notes are on the crystal's structure and ground state.", "The gap in r²SCAN+U+rVV10 may be too narrow, but a U on Mo or W can also open a gap in a crystal that is really a metal."], "on_the_method": {"known_error": "We have no test on magnets or on bands as narrow as its electrons', whose masses depend strongly on the functional and the U, and whose real carriers often hop as small polarons."}}, "run_times": {"this_property": ["r²SCAN+U+rVV10 single point with band energies, 6 runs (18 atoms, 72 k-points, spin-polarised): from 13 s (bands at 34 k-points) to 83 s (bands at 320 k-points) on 16 vCPUs, summing to 4.6 min.", "BoltzTraP2, band interpolation and Boltzmann transport (18 atoms, 6 bands, 491 irreducible k-points): 6 s on 4 vCPUs (Intel Xeon).", "Together these used 74 vCPU-minutes."]}}